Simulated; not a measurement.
{"material": "A free film of tetragonal (P4₂/nmc) ZrO2 with (101) faces, 6 layers of cations thick, at its crystal's own lattice, with 2 × (H2O taken up) on each face of the cell, doped with 1 × (1 Ti for Zr) in the cell", "series": ["A free film of tetragonal (P4₂/nmc) ZrO2 with (101) faces, 6 layers of cations thick, at its crystal's own lattice, with both faces ended alike, doped with 1 × (1 Ti for Zr) in the cell. What changes is the ending.", "A free film of a compound in the phase tetragonal (P4₂/nmc) with (101) faces, 6 layers of cations thick, at its crystal's own lattice, with 2 × (H2O taken up) on each face of the cell, doped with 1 × (1 Ti for the host's cation) in the cell. What changes is the compound.", "A free film of ZrO2, 6 layers of cations thick, with 4 in each, at its crystal's own lattice, with 2 × (H2O taken up) on each face of the cell, doped with 1 × (1 Ti for Zr) in the cell. What changes is the phase and its face.", "A free film of tetragonal (P4₂/nmc) ZrO2 with (101) faces, 6 layers of cations thick, at its crystal's own lattice, with 2 × (H2O taken up) on each face of the cell, doped with 1 × (a dopant's neutral group) in the cell. What changes is the dopant."], "method": "Plane-wave PAW DFT in VASP 6.6.1, with static nuclei and a 600 eV cutoff, on a neutral periodic film of Zr23TiO52H8 with 14 Å of vacuum and a dipole correction. It was cut from the crystal's r²SCAN+rVV10 structure (indexed on a cell of 3.595, 3.595 and 5.204 Å at 90.0°, 90.0° and 90.0°), with a face of 7.189 × 7.275 Å at 60.4°. Energies are on a 1×2 k-mesh that is shifted off Γ. Levels are on a 2×2 one with Γ, which can miss a band's edge, and so are HSE06's energies, as differences from r²SCAN+rVV10's. One-shot HSE06 is HSE06's energy and levels on r²SCAN+rVV10's orbitals, without self-consistency. There is no vibrational energy, substrate or electrode. The cell has 24 cation sites, 4 in each layer, so the dopants aren't dilute. At each depth the learned potential PET-MAD, with an electrostatic term of ours, searched their sites and surroundings, from the undoped film's r²SCAN+rVV10 structure. The dopants stay in the named layers of cations, or for an anion beside them, and anything that only balances their charge may lie about a layer further. The middle is only 2 layers under a face's, so it isn't the bulk. It is both central layers, which dopants may share, so the sign of the vacuum's step there can depend on which the search took. The faces' water and hydroxyls start as in the undoped film. Their protons may move, and their O may be replaced or taken, but they weren't otherwise searched again. A vacancy is the undoped film's site that ends empty, so one at an adsorbed water's or hydroxyl's place means that this has filled the vacancy in the lattice. r²SCAN+rVV10 relaxed the lowest few, with every atom free and steps from PET-MAD, and the other functionals' values are single points on the lowest that keeps the phase, or failing that the lowest. For the solution energy the undoped film takes up 1 cation of rutile TiO2 and gives off 1 cation of monoclinic ZrO2. By our own mark, a doped film keeps its phase if the bonds of the half of its cations that lie furthest from the dopants are, as vectors, within 0.16 Å of the undoped film's on average.", "known_errors": ["r²SCAN+rVV10's segregation energies, against 4 estimated from annealed surfaces (Y in ZrO2 and Al2O3, Ca in MgO and Mg in Al2O3): 143% off on average (our mark is 50%), and 3 are too large in size; 4 of 4 have the right sign. This missed our marks. Their trends across dopants, and the solution energies, are unchecked.", "The crystals' ionisation energies in HSE06, one-shot or self-consistent, against 9 from photoemission on oxides and GaN: 7% off on average (our mark is 10%), and 3 are too large in size; the changes between them are 71% off (mark 50%), and 24 of 27 go the right way. This missed our marks.", "A search with twice the effort, from another seed, found a lower form, by over 0.05 eV a cell, in 3 of 35 of the dopants' depths that keep their phase. The largest gain was 1.05 eV a cell, or 70% of their mean solution energy.", "With hydrogen on the faces, the levels depend on which of several nearly tied arrangements is lowest. In 33 of our first 94 watered films with several forms, those within 0.1 eV of each other differed by over 0.5 eV in the vacuum's step, and by up to 1.9 eV, or 30% of an ionisation energy.", "In PBEsol, Quantum ESPRESSO's energies for each area differ from VASP's by 1.1% on average, in 82 of our bare films.", "On average over the 319 of our bare ZrO2 films that had both, one-shot HSE06 differs from self-consistent HSE06 by 0.2% in the energy for each area, +0.05 eV (+0.6%) in the ionisation energy and +0.12 eV (+2.4%) in the gap.", "A dopant's own empty level may be further off. One-shot gaps are wider than self-consistent ones by 10% in TiO2, 32% in CeO2, and within 5% of them in our other compounds that had both.", "A doped film often has several nearly tied forms, and which is lowest can change the vacuum's step by 1 eV, or as much as its whole size."], "thickness_at_the_crystal's_density_nm": 1.77, "segregation_energy_eV_per_Ti": {"about": "The film's energy with the dopants there, over that with them in its middle.", "in the top layer": {"r²SCAN+rVV10": -0.458, "r²SCAN": -0.449, "PBEsol": -0.5, "LDA": -0.555, "one-shot HSE06": -0.507, "methods_agree_on_the_sign": "yes"}, "in the second layer": {"r²SCAN+rVV10": -0.128, "r²SCAN": -0.076, "PBEsol": -0.351, "LDA": -0.577, "one-shot HSE06": -0.158, "methods_agree_on_the_sign": "yes"}}, "about_the_edges": "Against the vacuum beside each face. The film's own edges are its last filled and first empty levels, wherever in the film they lie.", "the_undoped_film's_own_edges_eV": {"r²SCAN+rVV10": {"top": {"ionisation_energy": 6.88, "electron_affinity": 2.27}, "bottom": {"ionisation_energy": 6.88, "electron_affinity": 2.27}, "gap": 4.61}, "one-shot HSE06": {"top": {"ionisation_energy": 7.69, "electron_affinity": 1.78}, "bottom": {"ionisation_energy": 7.69, "electron_affinity": 1.78}, "gap": 5.9}}, "about_the_sites": "Coordinations are Hoppe's effective ones, with their weighted bond lengths, and charges are Bader's.", "with_the_dopants": {"in the top layer": {"search": "PET-MAD relaxed 367 starts, of which 0 left the phase, and r²SCAN+rVV10 relaxed 3. Of PET-MAD's starts, 5 came from the forms that like dopants or hosts take. The others ended +0.13 and +0.13 eV from this one.", "r²SCAN+rVV10_change_in_the_bonds_far_from_them_A": 0.0, "that_change_in_each_layer_from_the_top_A": [0.32, 0.08, 0.02, 0.01, 0.0, 0.0], "solution_energy_eV_per_Ti": {"r²SCAN+rVV10": -0.138, "r²SCAN": -0.14, "PBEsol": -0.223, "LDA": -0.24, "one-shot HSE06": -0.171, "methods_agree_on_the_sign": "yes"}, "change_from_the_undoped_film_in_the_top's_vacuum_over_the_bottom's_eV": {"r²SCAN+rVV10": 0.24, "r²SCAN": 0.24, "PBEsol": 0.23, "LDA": 0.24}, "the_film's_own_edges_eV": {"r²SCAN+rVV10": {"top": {"ionisation_energy": 7.11, "electron_affinity": 3.42}, "bottom": {"ionisation_energy": 6.87, "electron_affinity": 3.17}, "gap": 3.7}, "one-shot HSE06": {"top": {"ionisation_energy": 7.93, "electron_affinity": 2.42}, "bottom": {"ionisation_energy": 7.69, "electron_affinity": 2.18}, "gap": 5.51}}, "r²SCAN+rVV10_sites": [{"what": "Ti", "depth_under_the_top_layer_A": 0.28, "coordination": 5.7, "bond_A": 1.957, "bader_charge_e": 2.35}]}, "in the second layer": {"search": "PET-MAD relaxed 358 starts, of which 1 left the phase, and r²SCAN+rVV10 relaxed 3. Of PET-MAD's starts, 10 came from the forms that like dopants or hosts take. The others ended +0.04 and +0.09 eV from this one.", "r²SCAN+rVV10_change_in_the_bonds_far_from_them_A": 0.02, "that_change_in_each_layer_from_the_top_A": [0.45, 0.22, 0.1, 0.04, 0.01, 0.01], "solution_energy_eV_per_Ti": {"r²SCAN+rVV10": 0.192, "r²SCAN": 0.233, "PBEsol": -0.073, "LDA": -0.262, "one-shot HSE06": 0.178, "methods_agree_on_the_sign": "no"}, "change_from_the_undoped_film_in_the_top's_vacuum_over_the_bottom's_eV": {"r²SCAN+rVV10": 0.17, "r²SCAN": 0.17, "PBEsol": 0.17, "LDA": 0.19}, "the_film's_own_edges_eV": {"r²SCAN+rVV10": {"top": {"ionisation_energy": 6.81, "electron_affinity": 3.19}, "bottom": {"ionisation_energy": 6.64, "electron_affinity": 3.02}, "gap": 3.62}, "one-shot HSE06": {"top": {"ionisation_energy": 7.56, "electron_affinity": 2.23}, "bottom": {"ionisation_energy": 7.39, "electron_affinity": 2.06}, "gap": 5.33}}, "r²SCAN+rVV10_sites": [{"what": "Ti", "depth_under_the_top_layer_A": 2.94, "coordination": 4.1, "bond_A": 1.884, "bader_charge_e": 2.31}]}, "in the middle": {"search": "PET-MAD relaxed 179 starts, of which 0 left the phase, and r²SCAN+rVV10 relaxed 1. Of PET-MAD's starts, 5 came from the forms that like dopants or hosts take.", "r²SCAN+rVV10_change_in_the_bonds_far_from_them_A": 0.02, "that_change_in_each_layer_from_the_top_A": [0.02, 0.03, 0.09, 0.15, 0.09, 0.01], "solution_energy_eV_per_Ti": {"r²SCAN+rVV10": 0.32, "r²SCAN": 0.31, "PBEsol": 0.278, "LDA": 0.315, "one-shot HSE06": 0.336, "methods_agree_on_the_sign": "yes"}, "change_from_the_undoped_film_in_the_top's_vacuum_over_the_bottom's_eV": {"r²SCAN+rVV10": -0.02, "r²SCAN": -0.02, "PBEsol": -0.02, "LDA": -0.02}, "the_film's_own_edges_eV": {"r²SCAN+rVV10": {"top": {"ionisation_energy": 6.86, "electron_affinity": 3.12}, "bottom": {"ionisation_energy": 6.88, "electron_affinity": 3.14}, "gap": 3.74}, "one-shot HSE06": {"top": {"ionisation_energy": 7.63, "electron_affinity": 2.14}, "bottom": {"ionisation_energy": 7.66, "electron_affinity": 2.16}, "gap": 5.49}}, "r²SCAN+rVV10_sites": [{"what": "Ti", "depth_under_the_top_layer_A": 8.95, "coordination": 4.2, "bond_A": 1.904, "bader_charge_e": 2.32}]}}, "r²SCAN+rVV10_structure_with_the_dopants_in_the_top_layer": {"cell_A": [[7.189, 0.0, 0.0], [3.595, 6.325, 0.0], [0.0, 0.0, 34.4]], "fractional_positions": {"H": "0.4133 0.1757 0.7961; 0.9824 0.0386 0.7751; 0.0392 0.3117 0.7598; 0.6521 0.3115 0.7598; 0.4936 0.0147 0.2221; 0.9934 0.0147 0.2221; 0.0678 0.3672 0.2039; 0.5678 0.3671 0.2039", "O": "0.4728 0.0566 0.7787; 0.9211 0.1609 0.7585; 0.1104 0.3813 0.7469; 0.5114 0.3810 0.7469; 0.6232 0.7563 0.7266; 0.1123 0.7784 0.7243; 0.7435 0.0099 0.6955; 0.2494 0.0100 0.6955; 0.8089 0.3849 0.6895; 0.2958 0.4110 0.6859; 0.4405 0.6434 0.6521; 0.9186 0.6434 0.6521; 0.9715 0.0596 0.6432; 0.4642 0.0743 0.6376; 0.0963 0.3004 0.6090; 0.6059 0.3005 0.6090; 0.1399 0.7227 0.6000; 0.6396 0.7233 0.5989; 0.2707 0.9587 0.5649; 0.7730 0.9587 0.5649; 0.3091 0.3843 0.5562; 0.8076 0.3874 0.5553; 0.4414 0.6175 0.5220; 0.9437 0.6175 0.5220; 0.9791 0.0445 0.5129; 0.4788 0.0451 0.5128; 0.6121 0.2786 0.4786; 0.1119 0.2786 0.4786; 0.6485 0.7054 0.4696; 0.1479 0.7067 0.4691; 0.7818 0.9379 0.4356; 0.2826 0.9380 0.4356; 0.8190 0.3644 0.4264; 0.3190 0.3646 0.4264; 0.9512 0.6000 0.3920; 0.4512 0.6000 0.3920; 0.9891 0.0239 0.3826; 0.4890 0.0243 0.3826; 0.1231 0.2559 0.3499; 0.6232 0.2559 0.3498; 0.6608 0.6809 0.3398; 0.1608 0.6809 0.3398; 0.2912 0.9198 0.3045; 0.7913 0.9198 0.3045; 0.3326 0.3370 0.2939; 0.8326 0.3370 0.2938; 0.4640 0.5741 0.2617; 0.9641 0.5741 0.2617; 0.5099 0.9826 0.2496; 0.0100 0.9826 0.2496; 0.6374 0.2279 0.2150; 0.1375 0.2280 0.2150", "Zr": "0.4359 0.1308 0.7229; 0.4328 0.6344 0.7106; 0.9356 0.6346 0.7106; 0.7850 0.4326 0.6278; 0.2892 0.4243 0.6270; 0.2871 0.9376 0.6241; 0.7781 0.9376 0.6241; 0.1266 0.7495 0.5402; 0.6271 0.7484 0.5390; 0.6240 0.2552 0.5383; 0.1232 0.2552 0.5383; 0.9670 0.0681 0.4532; 0.4666 0.0690 0.4532; 0.9644 0.5743 0.4517; 0.4638 0.5742 0.4517; 0.8093 0.3835 0.3671; 0.3093 0.3834 0.3670; 0.8032 0.8957 0.3645; 0.3032 0.8958 0.3645; 0.6546 0.6931 0.2817; 0.1545 0.6932 0.2817; 0.6451 0.2121 0.2733; 0.1451 0.2121 0.2733", "Ti": "0.9567 0.0894 0.7037"}}, "run_times": ["a crystal's r²SCAN+rVV10 relaxation in VASP, with steps from PET-MAD, 2 runs (12 atoms): 274 to 305 s each on 16 vCPUs (AMD EPYC).", "a search of the faces with the learned potential PET-MAD, 4 runs (72 to 84 atoms): 197 to 737 s each on 16 vCPUs (AMD EPYC, Intel Xeon).", "a film's r²SCAN+rVV10 relaxation in VASP, with steps from PET-MAD, 11 runs (72 to 84 atoms): 1,285 to 2,343 s each on 16 vCPUs (AMD EPYC, Intel Xeon).", "a search of the dopants' sites with the learned potential PET-MAD, 10 runs (84 atoms): 185 to 542 s each on 32 vCPUs (AMD EPYC, Intel Xeon).", "a search of the dopants' sites with the learned potential PET-MAD, 8 runs (84 atoms): 27 to 116 s each on 8 vCPUs (AMD EPYC, Intel Xeon).", "a film's single points in VASP, in r²SCAN+rVV10, r²SCAN, PBEsol and the LDA, with Bader's charges by critic2, 4 runs (84 atoms): 2,261 to 3,048 s each on 16 vCPUs (AMD EPYC, Intel Xeon).", "a film's one-shot HSE06 single point in VASP, after one in r²SCAN+rVV10, 4 runs (84 atoms): 1,658 to 1,950 s each on 32 vCPUs (AMD EPYC, Intel Xeon).", "a crystal's single points in VASP, in r²SCAN+rVV10, r²SCAN, PBEsol and the LDA, with Bader's charges by critic2, 2 runs (6 to 12 atoms): 170 to 263 s each on 8 vCPUs (AMD EPYC).", "a crystal's one-shot HSE06 single point in VASP, after one in r²SCAN+rVV10, 3 runs (6 to 12 atoms): 197 to 312 s each on 8 vCPUs (AMD EPYC).", "a crystal's r²SCAN+rVV10 relaxation in VASP, with steps from PET-MAD (6 atoms): 218 s on 8 vCPUs (AMD EPYC).", "a crystal's single points in VASP, in r²SCAN+rVV10, r²SCAN, PBEsol and the LDA, with Bader's charges by critic2 (12 atoms): 179 s on 16 vCPUs (AMD EPYC)."]}